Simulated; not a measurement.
{"formula": "Bi2(SO4)3", "space_group": "P2_1/c", "property": "orbital make-up of the electronic states", "method": {"name": "r²SCAN, with Löwdin's projections of the states", "program": "our DFT code", "known_error": "In our tests on 61 crystals, our DFT code and VASP agreed within 0.05 eV on a centre and 1 point on a share nine times in ten, but another choice of orbitals often changes a share by 10 to 60% of itself, and typically moves a centre by 0.1 eV, or by 0.3 for an early metal's d and 0.7 for a metal's p."}, "notes": ["Our DFT code projects the states on free atoms' orbitals, made orthogonal by Löwdin's method, and our own script averages over energy, so counts and shares are approximate.", "A shell's centre is the mean energy of the middle 80% of its filled states, over all its element's atoms, and its marks are the means around their 10% and 90% points. Its count includes its share of the bonds, so a formally empty shell has one too.", "What a shell has below the lowest energy that is counted, as in the 2s bands of N, O and F, is left out, so its count can be short.", "Energies are from the valence-band top, and states are counted down to −12 eV, or −17 for Bi 6s. A shell may have gaps between its marks, so its centre is a mean and needn't be a level. Weight in a distant band can pull a mark far out, and the centre too.", "The shares of the highest filled and the lowest empty state are means over any states that are degenerate with them. Those within 0.3 eV can differ, since a flatter band nearby can outweigh that state.", "The rest of the states lies in shells that aren't named, such as most elements' outer s, or in no orbital, as between the atoms.", "These states are calculated without spin–orbit coupling, which would split Bi 6p.", "The remaining notes are on the crystal's structure and ground state.", "With spin–orbit coupling a gap in r²SCAN is usually too narrow, so it needn't be nearer the real one than the gap without."], "caution": "The crystal's structure or ground state is in some doubt; see the notes after the results.", "structure": {"cell": {"a": 8.814, "b": 9.433, "c": 14.483, "beta": 121.83}, "sites": [["Bi", "4e", 0.155, 0.0406, 0.3829], ["Bi", "4e", 0.3519, 0.0274, 0.1176], ["S", "4e", 0.0527, 0.7596, 0.5083], ["S", "4e", 0.2457, 0.1057, 0.8389], ["S", "4e", 0.4763, 0.6352, 0.8696], ["O", "4e", 0.0229, 0.6201, 0.9352], ["O", "4e", 0.0279, 0.6919, 0.0972], ["O", "4e", 0.0751, 0.1459, 0.0549], ["O", "4e", 0.1032, -0.0023, 0.7914], ["O", "4e", 0.1712, 0.2519, 0.2996], ["O", "4e", 0.2366, 0.7052, 0.5575], ["O", "4e", 0.4016, 0.6406, 0.9394], ["O", "4e", 0.3389, 0.0997, 0.959], ["O", "4e", 0.3771, 0.078, 0.8063], ["O", "4e", 0.3319, 0.095, 0.5663], ["O", "4e", 0.3731, -0.0249, 0.2843], ["O", "4e", 0.4594, 0.7721, 0.8155]], "relaxed_in": "r²SCAN", "starting_structure": "a calculated one from the Materials Project"}, "values": {"filled_shells": {"Bi 6s": {"electrons_per_atom": 1.9, "centre_eV": -8.01, "lower_mark_eV": -11.3, "upper_mark_eV": -1.1}, "Bi 6p": {"electrons_per_atom": 1.1, "centre_eV": -5.42, "lower_mark_eV": -9.0, "upper_mark_eV": -1.7}, "S 3p": {"electrons_per_atom": 1.2, "centre_eV": -6.21, "lower_mark_eV": -7.5, "upper_mark_eV": -3.6}, "O 2p": {"electrons_per_atom": 4.9, "centre_eV": -3.02, "lower_mark_eV": -7.3, "upper_mark_eV": -0.6}}, "shares_within_0.3_eV_of_the_valence_band_top_percent": {"O 2p": 88, "Bi 6s": 9, "Bi 6p": 1, "the rest": 2}, "shares_within_0.3_eV_of_the_conduction_band_bottom_percent": {"Bi 6p": 70, "O 2p": 11, "S 3p": 3, "the rest": 16}, "shares_of_the_highest_filled_state_percent": {"O 2p": 87, "Bi 6s": 10, "Bi 6p": 1, "the rest": 2}, "shares_of_the_lowest_empty_state_percent": {"Bi 6p": 70, "O 2p": 10, "S 3p": 3, "the rest": 17}}, "ground_state": {"method": "r²SCAN", "program": "our DFT code", "energy_above_hull_meV_per_atom": 20, "magnetic_order": "none"}, "notes_on_the_results": {"notes": ["The remaining notes are on the crystal's structure and ground state.", "The crystal's relaxation moved far from the starting structure.", "The crystal lies 20 meV per atom above another structure of this formula, one from the Materials Project in space group C2/c.", "The ground state's band edges weren't searched for again with spin–orbit coupling, so its gap with that may be too wide.", "Without spin–orbit coupling, a wide gap in r²SCAN of an oxide of Bi is typically within about 10% of the measured edge of absorption."]}, "run_times": {"this_property": ["Our DFT code, r²SCAN single point with density of states (68 atoms, 3×3×3 k-mesh, 210-point k-mesh for the density of states): 8.3 min on 16 vCPUs (Intel Xeon)."]}}